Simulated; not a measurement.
{"formula": "BaV8O16", "space_group": "P-1", "property": "surface energy and work function", "of": {"face": "(0 1 0)", "terminations": ["half a plane of O, with Ba at 0.31 Å beneath it as cut", "half a plane of O, with 2 V at 1.01 Å beneath it as cut"]}, "method": {"name": "r²SCAN on a slab", "program": "dft", "known_error": "In our r²SCAN tests on four faces of Fe and Ni, work functions were 0.25 to 1.0 eV too low, and Fe's mean surface energy matched measurement; other magnets' are untested."}, "notes": ["The slab was started in the crystal's magnetic order, and no other was tried at the face.", "The surface stress is rough: in our test on one face of a metal, it went from 0.8 to 1.9 N/m with the mesh and the thickness.", "The moments are sizes, for each element's outermost atoms, however deep those lie. Each is within a sphere whose radius is about 0.4 of its atom's shortest bond, so a change in that bond at the face changes the value by that alone.", "The cut leaves half of one plane on each side, and a face that ends in a whole plane can have very different values.", "The cut breaks 12.4 V–O (1.92 to 2.05 Å) and 7.5 Ba–O (2.88 to 2.90 Å) bonds per nm², for the two new faces together.", "The slab's two sides differ, so its energy and stress are their means, and any pair of numbers is in the order of the terminations.", "The slab's atoms weren't shaken in DFT, so any distortion that orders the orbitals at the face may have been missed. In our tests with a U on six faces whose ions have a choice of orbitals, shaking lowered two surface energies, by 12 and 23%.", "The slab is bare and stoichiometric. A learned potential (PET-OMat) chose its cut and starting positions, from which r²SCAN relaxed it, with its middle held. A reconstruction may have been missed, and no other thickness was tried.", "The remaining notes are on the crystal's structure and ground state.", "Without a U, r²SCAN can turn an insulating oxide or halide with moments into a metal.", "r²SCAN can give a metal moments that are too large, or that the real one lacks, and can choose the wrong order."], "caution": "Some of these results are doubtful; see the notes after them.", "values": {"mean_surface_energy_J_per_m2": 0.98, "work_function_eV": [3.7, 4.78], "mean_tensile_surface_stress_averaged_over_directions_N_per_m": -0.8, "outer_atoms_move_out_from_slab_middle_A": [{"O": 0.0}, {"O": 0.04}], "moment_within_spheres_of_topmost_atoms_μB": [{"V": {"least": 0.35, "greatest": 0.68}}, {"V": {"least": 0.88, "greatest": 1.29}}], "their_moment_within_spheres_in_the_crystal_μB": [{"V": 1.01}, {"V": 1.01}]}, "structure": {"cell": {"a": 5.67, "b": 7.239, "c": 7.242, "alpha": 87.83, "beta": 78.7, "gamma": 78.7}, "sites": [["Ba", "1a", 0, 0, 0], ["V", "2i", 0.0715, 0.524, 0.187], ["V", "2i", 0.1665, 0.8137, 0.5238], ["V", "2i", 0.3389, 0.1831, 0.4652], ["V", "2i", 0.4286, 0.4657, 0.8177], ["O", "2i", 0.0221, 0.2952, 0.6223], ["O", "2i", 0.1485, 0.0434, 0.352], ["O", "2i", 0.1691, 0.6233, 0.7054], ["O", "2i", 0.1698, 0.352, 0.9573], ["O", "2i", 0.3246, 0.6458, 0.0436], ["O", "2i", 0.3324, 0.3797, 0.2954], ["O", "2i", 0.3464, 0.9575, 0.6457], ["O", "2i", 0.4808, 0.7044, 0.3793]], "relaxed_in": "r²SCAN", "starting_structure": "a calculated one from the Alexandria database", "slab": {"atoms": 50, "thickness_A": 14.2, "surface_cell": {"a": 5.67, "b": 7.24, "gamma": 101.3}}}, "ground_state": {"method": "r²SCAN", "program": "dft", "energy_above_hull_meV_per_atom": 0, "magnetic_order": "ferromagnetic"}, "notes_on_the_results": {"notes": ["In r²SCAN+U (U = 1 eV on V) the crystal has a gap of 0.23 eV. Here it's relaxed and cut without the U, which our slabs keep only for closed shells, or for magnets with a clear gap. The slab's d or f electrons may still have settled in other orbitals than the crystal's, which isn't checked directly.", "Another cut of this face gives 0.89 J/m², as the mean of its two sides."]}, "run_times": {"this_property": ["The learned potential PET-OMat, first guess at the structure, which DFT may not use (25 atoms): 15 s on 4 vCPUs (AMD EPYC).", "The learned potential PET-OMat, screening and relaxations of candidate slabs, 4 runs: from 2.3 min (at most 96 atoms, 1 face) to 6.2 min (at most 96 atoms, 12 faces) on 16 vCPUs (AMD EPYC), summing to 14 min.", "r²SCAN relaxation in a fixed cell, 5 runs (spin-polarised, cell with vacuum): from 5.2 min (50 atoms, 35 k-points, 9 steps) to 14 min (75 atoms, 28 k-points, 14 steps) on 16 vCPUs, summing to 45 min.", "r²SCAN single point, 8 runs (spin-polarised): from 3.0 min (25 atoms, 800 k-points) to 8.0 min (75 atoms, 60 k-points, cell with vacuum) on 16 vCPUs (AMD EPYC), summing to 40 min.", "Together these used 26 vCPU-hours.", "These runs were for 5 cuts of its faces together."]}}